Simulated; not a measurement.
{"formula": "Ti5Te", "space_group": "Cmmm", "property": "surface energy and work function", "of": {"face": "(1 1 0)", "termination": "half a plane of Te, with Ti at 0.68 Å beneath it as cut"}, "method": {"name": "r²SCAN on a slab", "program": "dft", "known_error": "In our r²SCAN tests on four faces of Fe and Ni, work functions were 0.25 to 1.0 eV too low, and Fe's mean surface energy matched measurement; other magnets' are untested."}, "notes": ["The slab was started in the crystal's magnetic order, and no other was tried at the face.", "The surface stress is rough: in our test on one face of a metal, it went from 0.8 to 1.9 N/m with the mesh and the thickness.", "The moments are sizes, for each element's outermost atoms, however deep those lie. Each is within a sphere whose radius is about 0.4 of its atom's shortest bond, so a change in that bond at the face changes the value by that alone.", "The cut leaves half of one plane on each side, and a face that ends in a whole plane can have very different values.", "The cut breaks 29.3 Ti–Ti (2.86 to 3.06 Å) and 22.0 Ti–Te (2.86 to 3.06 Å) bonds per nm², for the two new faces together.", "The slab is bare and stoichiometric. A learned potential (PET-OMat) chose its cut and starting positions, from which r²SCAN relaxed it. A reconstruction may have been missed, and no other thickness was tried.", "The values leave out spin–orbit coupling.", "The remaining notes are on the crystal's structure and ground state.", "r²SCAN can give a metal moments that are too large, or that the real one lacks, and can choose the wrong order."], "structure": {"cell": {"a": 4.103, "b": 13.102, "c": 3.983}, "sites": [["Ti", "2a", 0, 0, 0], ["Ti", "4i", 0, 0.3268, 0], ["Ti", "4j", 0, 0.1728, 0.5], ["Te", "2c", 0.5, 0, 0.5]], "relaxed_in": "r²SCAN", "starting_structure": "a calculated one from the Alexandria database", "slab": {"atoms": 36, "thickness_A": 11.8, "surface_cell": {"a": 6.86, "b": 7.97, "gamma": 90.0}}}, "values": {"surface_energy_J_per_m2": 1.4, "work_function_eV": 3.73, "tensile_surface_stress_averaged_over_directions_N_per_m": 1.6, "outer_atoms_move_out_from_slab_middle_A": {"Te": -0.04}, "moment_within_spheres_of_topmost_atoms_μB": {"Ti": 1.0}, "their_moment_within_spheres_in_the_crystal_μB": {"Ti": 0.1}}, "ground_state": {"method": "r²SCAN", "program": "dft", "energy_above_hull_meV_per_atom": 75, "magnetic_order": "antiferromagnetic"}, "notes_on_the_results": {"notes": ["Another cut of this face gives 1.44 J/m², as the mean of its two sides."]}, "run_times": {"this_property": ["The learned potential PET-OMat, first guess at the structure, which DFT may not use (12 atoms): 8 s on 4 vCPUs (AMD EPYC).", "The learned potential PET-OMat, screening and relaxations of candidate slabs, 3 runs (at most 96 atoms): from 43 s (1 face) to 2.6 min (13 faces) on 16 vCPUs, summing to 4.4 min.", "r²SCAN relaxation in a fixed cell, 4 runs (spin-polarised, cell with vacuum): from 2.1 min (24 atoms, 49 k-points, 5 steps) to 9.8 min (36 atoms, 30 k-points, 11 steps) on 16 vCPUs (AMD EPYC), summing to 24 min.", "r²SCAN single point, 7 runs (spin-polarised): from 71 s (12 atoms, 10×10×10 k-mesh) to 5.3 min (48 atoms, 56 k-points, cell with vacuum) on 16 vCPUs (AMD EPYC), summing to 19 min.", "Together these used 13 vCPU-hours.", "These runs were for 4 cuts of its faces together."]}}